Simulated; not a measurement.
{"formula": "CsYTeSe", "space_group": "R3m", "property": "orbital make-up of the electronic states", "method": {"name": "r²SCAN+rVV10, with Löwdin's projections of the states", "program": "our DFT code", "known_error": "In our tests on 61 crystals, our DFT code and VASP agreed within 0.05 eV on a centre and 1 point on a share nine times in ten, but another choice of orbitals often changes a share by 10 to 60% of itself, and typically moves a centre by 0.1 eV, or by 0.3 for an early metal's d and 0.7 for a metal's p."}, "notes": ["Our DFT code projects the states on free atoms' orbitals, made orthogonal by Löwdin's method, and our own script averages over energy, so counts and shares are approximate.", "A shell's centre is the mean energy of the middle 80% of its filled states, over all its element's atoms, and its marks are the means around their 10% and 90% points. Its count includes its share of the bonds, so a formally empty shell has one too.", "Energies are from the valence-band top, and states are counted down to −17 eV. A shell may have gaps between its marks, so its centre is a mean and needn't be a level. Weight in a distant band can pull a mark far out, and the centre too.", "The shares of the highest filled and the lowest empty state are means over any states that are degenerate with them. Those within 0.3 eV can differ, since a flatter band nearby can outweigh that state.", "The rest of the states lies in shells that aren't named, such as most elements' outer s, or in no orbital, as between the atoms. Most metals' empty p shells aren't projected on, so their neighbours' counts and shares take in part of that weight.", "The empty d shell of Cs isn't projected on, so the other atoms' shares take in part of that weight.", "The d shell of Y is wide enough to take in part of the neighbours' states, so its weight in the filled states can be too high.", "These states are calculated without spin–orbit coupling, which would split Cs 5p, Se 4p and Te 5p.", "The remaining notes are on the crystal's structure and ground state.", "The gap in r²SCAN+rVV10 is typically 20 to 30% too narrow, by our tests.", "With spin–orbit coupling a gap in r²SCAN+rVV10 is usually too narrow, so it needn't be nearer the real one than the gap without."], "structure": {"cell": {"a": 4.331, "c": 26.116}, "sites": [["Cs", "3a", 0, 0, 0], ["Y", "3a", 0, 0, 0.1596], ["Te", "3a", 0, 0, 0.5617], ["Se", "3a", 0, 0, 0.769]], "relaxed_in": "r²SCAN+rVV10", "starting_structure": "a calculated one from the Alexandria database"}, "values": {"filled_shells": {"Cs 5p": {"electrons_per_atom": 6.0, "centre_eV": -8.87, "lower_mark_eV": -9.4, "upper_mark_eV": -8.6}, "Y 4d": {"electrons_per_atom": 1.8, "centre_eV": null, "lower_mark_eV": null, "upper_mark_eV": -1.0}, "Te 5s": {"electrons_per_atom": 1.7, "centre_eV": -10.07, "lower_mark_eV": -10.4, "upper_mark_eV": -8.6}, "Te 5p": {"electrons_per_atom": 4.9, "centre_eV": -1.48, "lower_mark_eV": -2.8, "upper_mark_eV": -0.6}, "Se 4p": {"electrons_per_atom": 4.9, "centre_eV": -2.04, "lower_mark_eV": -3.0, "upper_mark_eV": -1.0}}, "shares_within_0.3_eV_of_the_valence_band_top_percent": {"Te 5p": 70, "Se 4p": 21, "Y 4d": 8, "the rest": 2}, "shares_within_0.3_eV_of_the_conduction_band_bottom_percent": {"Y 4d": 71, "Se 4p": 5, "Te 5p": 2, "the rest": 21}, "shares_of_the_highest_filled_state_percent": {"Te 5p": 70, "Se 4p": 24, "Y 4d": 4, "the rest": 2}, "shares_of_the_lowest_empty_state_percent": {"Y 4d": 68, "Se 4p": 4, "Te 5p": 1, "the rest": 26}}, "ground_state": {"method": "r²SCAN+rVV10", "program": "our DFT code", "energy_above_hull_meV_per_atom": 34, "magnetic_order": "none"}, "notes_on_the_results": {"notes": ["Part of Y 4d lies far down, among the s bands, which pull its lower mark down to −9.6 eV, and can pull its centre too, which comes out at −2.58 eV, so neither is given as a value.", "The highest energy at which Cs 5p holds most of the states is −8.52 eV, and the next band begins 5.10 eV above that."]}, "run_times": {"this_property": ["Our DFT code, r²SCAN+rVV10 single point with density of states (4 atoms, 7×7×7 k-mesh, 15×15×15 k-mesh for the density of states): 28 s on 16 vCPUs (Intel Xeon)."]}}